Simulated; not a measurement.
{"formula": "Nb3Ir", "space_group": "Pm-3n", "property": "sound speeds, the Debye temperature, and rough estimates of the thermal conductivity", "method": {"name": "Christoffel's equation for sound, starting from the crystal as relaxed in r²SCAN", "program": "VASP 6.6.1", "run_in": "r²SCAN", "by_quantity": ["Debye temperature, longitudinal speed of sound, transverse speed of sound: r²SCAN, from the elastic constants"], "in_general": "The elastic constants, from strained cells in the ground state's own method, give the speeds and the Debye temperature. Cahill's model gives the conductivity of a glass, and Slack's formula a rough one for the crystal, with no scattering calculated and the anharmonicity guessed from Poisson's ratio. In our test on 51 measured crystals, with r²SCAN's elastic constants, Slack's was typically off by a factor of 2.6, either way. The ground state's own program gives the stresses. Our own scripts fit the elastic constants to them, and apply the published formulas."}, "structure": {"cell": {"a": 5.149}, "sites": [["Nb", "6c", 0.25, 0, 0.5], ["Ir", "2a", 0, 0, 0]], "relaxed_in": "r²SCAN", "starting_structure": "a measured one from the Crystallography Open Database"}, "values": {"longitudinal_sound_speed_of_a_polycrystal_in_km/s": 5.77, "shear_sound_speed_of_a_polycrystal_in_km/s": 3.11, "Debye_mean_of_the_sound_speeds_in_km/s": 3.44, "highest_sound_speed_in_any_direction_in_km/s": 6.26, "lowest_sound_speed_in_any_direction_in_km/s": 2.73, "acoustic_impedance_of_a_polycrystal_in_MRayl": 66.1, "Debye_temperature_from_the_elastic_constants_in_K": 397, "least_lattice_thermal_conductivity_at_300_K_by_Cahill's_model_in_W/(m_K)": 0.89, "lattice_thermal_conductivity_at_300_K_by_Slack's_formula_in_W/(m_K)": null}, "notes_on_the_results": {"notes": ["Sound, from the elastic constants by VASP's r²SCAN: in a polycrystal 5.77 km/s lengthwise and 3.11 in shear, from a bulk modulus of 233 GPa, a shear modulus of 111 GPa and a density of 11.46 g/cm³. Its acoustic impedance is 66.1 MRayl.", "The three waves' speeds in km/s are 6.26, 2.73 and 2.73 along a. Over all directions they range from 2.73 to 6.26.", "Debye temperature: 397 K, from a mean speed of 3.44 km/s, which is over the single crystal's directions and weights the slowest waves most.", "Cahill's model gives 0.89 W/(m K) at 300 K for the conductivity that its lattice would have as a glass, which is roughly the least that it could have.", "In r²SCAN it is a metal, whose electrons carry and scatter heat, so Slack's estimate is left out."]}, "run_times": {"this_calculation": ["The learned potential PET-OMat, finite-difference Hessian to precondition DFT's relaxation, 2 runs (8 atoms): 7 s each on 4 vCPUs (Intel Xeon).", "VASP, r²SCAN relaxation in a fixed cell for the elastic constants, 2 runs (8 atoms, 13×13×13 k-mesh, 3 steps): 13 to 17 min each on 32 vCPUs.", "Together these used 16 vCPU-hours."]}}